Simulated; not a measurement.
{"title": "Selective deposition: binding and first reactions of HfCl₄ [hafnium tetrachloride] on α-cristobalite SiO₂(101) with 4.9 Cl per nm²", "notation": "A star marks what is bound to the surface.", "series": [{"series": "Selective deposition: HfCl₄ [hafnium tetrachloride] on each surface", "what_changes": "the surface"}, {"series": "Selective deposition: each precursor on α-cristobalite SiO₂(101) with 4.9 Cl per nm²", "what_changes": "the precursor"}], "method": {"slab": "The slab was cut from the bulk crystal, with two sheets of tetrahedra. Its lowest layers are held at the bulk's places, and their cut bonds are capped with H. Its top was annealed with the learned potential PET-MAD-S 1.6, and r²SCAN+rVV10 then chose among several forms. For this record DFT relaxed all but the 40 held atoms of the slab's 104 (Si₃₂H₈O₅₆Cl₈), in a periodic cell of 12.86 by 12.86 Å at 99° (1.63 nm²) that is 27.5 Å high.", "dft": "Plane-wave PAW DFT, with a cutoff of 540 eV (around which the plane waves fade out), the Γ point alone, Gaussian smearing of 0.01 eV and a dipole correction. Each gas is one molecule in a box, at the same cutoff. Structures were converged on r²SCAN+rVV10's own forces, to 0.03 eV/Å unless a doubt says otherwise, by our optimiser, in which a learned potential only chooses the next point. Each energy is then a single point with a search for lower electronic states, magnetic ones included. The values in HSE06-D3(BJ), optB88-vdW, rev-vdW-DF2 and ωB97M-V are such single points on r²SCAN+rVV10's structures, and not those methods' own minima or saddles.", "search_for_poses": "Poses of the whole molecule were proposed by the learned potential PET-MAD-S 1.6.0 and another learned potential, from 208 starts and by brief heating. DFT relaxed 6 of the lowest. The bound state is the lowest that stayed whole, of those and of the reactions' own starts, and a lower one may exist.", "search_for_reactions": "The sorts of reaction were chosen by rule, from the molecule's groups and the face's sites. Each was searched with the potential PET-MAD (PET-MAD-S 1.6, learned from r²SCAN without spin), with D3(BJ) added, from many docked starts at a few sites of each kind and from the lowest poses, by climbing from half-made bonds and by driving them. A second search with a learned potential proposed further paths. DFT followed the likeliest paths of the likeliest sorts, going by their tops and by how firmly their products are held. A product is its own path's, and a lower one may lie at another site. A saddle has a negative curvature in DFT, and was followed down on both sides. No barrier was searched for between the gas, the bound state and a path's own start. A lower path, or another reaction altogether, may exist.", "warnings": "The optimiser's points go through the program's interface for dynamics, which can warn of a trajectory's energy whenever the search jumps to an unrelated structure. A real change of electronic state at a given structure shows against its single point, and is then listed as a doubt.", "states": "All of these are r²SCAN+rVV10's, unless a key names another method. An atom's number is its place in the cell, and a bonded neighbour is any atom within about 1.3 times the sum of the covalent radii, which at a saddle can be a mere contact. Energies count from the surface before the step, with any arriving gas far away. An imaginary wavenumber is from DFT's curvature along a direction that the optimiser's model gave, so its size is a lower limit. A slab's gap and edges are those of the whole thin slab at its k-points, surface states and underside included, so they aren't the material's own. Where a molecule has no bound empty level, its LUMO is a state of its box. The dipole is the whole cell's, and is positive where its positive end is on top. Lists of vibrations hold the other atoms still, and so can give a smaller imaginary one. Positions are those of the molecule and the atoms that hold it, with the vacuum along +z."}, "known_errors": ["This method's transition states missed our check against measurements: r²SCAN+rVV10 put 18 of 19, mostly of small molecules on silicon and metals, lower against the gas than experiments do, and was off by 0.38 eV on average (76% of their mean size, or 3.7 decades in a rate at 250 °C), and rev-vdW-DF2 by 0.30 eV (59%). A second check judged r²SCAN+rVV10's mean errors by pass marks that we fixed beforehand. Its measurements are mostly of small molecules, and its desorptions mostly of weakly bound ones, near 200 K. The 55 free-energy barriers to desorption from metals were 22% off, mostly too high, which passes, but is no better than guessing one value for all (rev-vdW-DF2 was 30% off, mostly too low, and misses). Without Au and Ag r²SCAN+rVV10's error is 32%, which would miss. The 31 on bare oxides and graphite were 18% off, which passes (rev-vdW-DF2 was 29% off, and misses). The 20 prefactors of desorption were 1.5 decades off, mostly too high, which only just passes, but is no better than guessing one value for all. The 16 free-energy barriers to a first reaction on metals were 26% off, mostly too low, which misses (rev-vdW-DF2 was 26% off, mostly too low, and misses). The 14 free-energy barriers to a layer's decomposition on metals were 51% off, mostly too high, which misses, and is no better than guessing one value for all (rev-vdW-DF2 was 50% off, and misses). The worst was four times too high, in a perfect layer that left its fragments no free site, and 3 more layers gave no value. The 10 chances that a precursor reacts at a collision were 4.2 decades off, too high in 8, which misses, and is no better than guessing one value for all (rev-vdW-DF2 was 4.0 decades off, too high in 8, and misses). About half of those references are our estimates from the dose that saturates a face, whereas the calculation is for its best site. The 12 chances that H₂ or CH₄ reacts at a collision with a metal were 1.6 decades off, too high in 12, which passes (rev-vdW-DF2 was 1.0 decades off, too high in 10, and passes). The 43 full layers' densities were 27% off, which misses. On metals the outcome was right for 42 of 43 molecules that react on heating, and 18 of 27 that leave whole, which misses. Another 5 of its slowest cases hadn't ended. No rate was checked for a precursor of Mo, Ru or Hf, on a native oxide, or for any precursor on a layer.", "In r²SCAN+rVV10, 39 bound states moved by 0.02 eV on average (1% of the binding), and by 0.2 eV at most. The tops of 34 fastest reactions moved by 0.11 eV (11% of the barrier): four were lower by 0.1 to 0.5 eV, and three were higher, the worst by 0.8 and 1.2 eV. Once a slower reaction's top fell by 0.5 eV, which made it the fastest. Both searches share their potentials and their rules for sites, so they can miss the same path.", "Outside the rates, energies are electronic ones, extrapolated to no smearing, with no zero-point, thermal or entropy terms and no spin–orbit coupling. They hold for this slab and coverage, and the slab's size wasn't varied for this case.", "The face is one ideal slab, without steps, defects or impurities other than any that its description names, and it carries one such molecule in each cell.", "These are calculated steps on ideal slabs, and no forecast of whether or where a film grows, even where the methods agree. A rule that we built on such steps called 22 of 50 published cases of selective deposition rightly (44%), where always saying “no selectivity” gets 25."], "binding": {"value": {"quantity": "adsorption energy, which is negative where it binds. With its sign turned it's the barrier to desorption, if none lies in the way of adsorption", "eV": {"r²SCAN+rVV10": -0.37, "HSE06-D3(BJ)": -0.5, "optB88-vdW": -0.48, "rev-vdW-DF2": -0.29, "ωB97M-V": -0.44}, "agreement": "The slab's 5 methods with dispersion agree on the sign, and span 0.21 eV, or 57% of r²SCAN+rVV10's value."}, "relaxed_poses_above_the_lowest_in_r²SCAN+rVV10_eV": "0.00, 0.00, 0.00, 0.00, 0.00, 0.01. These are the relaxations' own energies, before any search for a lower magnetic state.", "held_by": "1 bond between its Hf and the face's Cl", "shortest_distances_Å": {"its Hf to the face's Cl": 3.11}, "states": {"the surface alone": {"bonded_neighbours_Å": {"Cl102": "Si82 2.01"}, "bader_charges_e": {"Cl102": -0.78}, "gap_eV": {"r²SCAN+rVV10": 6.78, "HSE06-D3(BJ)": 7.74}, "band_edges_from_the_vacuum_eV": {"r²SCAN+rVV10": {"highest_filled": -8.57, "lowest_empty": -1.79}, "HSE06-D3(BJ)": {"highest_filled": -9.26, "lowest_empty": -1.52}}, "dipole_e_Å": -0.64}, "the free molecule": {"bonded_neighbours_Å": {"Hf105": "Cl109 2.30, Cl106 2.30, Cl108 2.30, Cl107 2.30", "Cl106": "Hf105 2.30"}, "bader_charges_e": {"Hf105": 2.39, "Cl106": -0.6}, "homo_lumo_gap_eV": {"r²SCAN+rVV10": 5.88, "HSE06-D3(BJ)": 6.82}}, "the bound molecule": {"bonded_neighbours_Å": {"Cl102": "Si82 2.05, Hf105 3.11", "Hf105": "Cl107 2.30, Cl106 2.31, Cl108 2.32, Cl109 2.32, Cl102 3.11", "Cl106": "Hf105 2.31"}, "bader_charges_e": {"Cl102": -0.78, "Hf105": 2.4, "Cl106": -0.6, "sum over the atoms from the gas": -0.01}, "gap_eV": {"r²SCAN+rVV10": 5.54, "HSE06-D3(BJ)": 6.5}, "dipole_e_Å": -0.88}}, "vibrations": {"method": "r²SCAN+rVV10, harmonic, with imaginary wavenumbers written as negative", "moving_atoms": "Cl5Hf", "zero_point_energy_less_the_reactants_eV": 0.02, "wavenumbers_per_cm": [390, 387, 382, 377, 368, 174, 145, 121, 117, 107, 102, 101, 60, 55, 38, 24, 14, 8]}, "positions_Å": "Si82 3.56 2.75 12.79; Cl102 3.26 1.94 14.64; Hf105 4.33 3.92 16.78; Cl106 2.98 2.48 17.99; Cl107 5.09 5.40 18.37; Cl108 6.28 2.96 15.99; Cl109 3.17 5.32 15.33"}, "reactions": [{"sort": "scission of its Hf–Cl bond", "equation": "HfCl₄ → HfCl₃* + Cl*, opening one of the face's Si–O bonds", "reacting_bonds": {"where_the_path's_search_began": "with the molecule's Hf brought to an O atom bonded to two Si, and its Cl to a Si atom bonded to four O, across the bond between those", "bonds_to_form": ["Hf105–O85", "Cl106–Si61"], "bonds_to_break": ["Hf105–Cl106", "O85–Si61"]}, "outcome": "One saddle was found on the path.", "values": [{"quantity": "barrier, from the bound molecule to the highest saddle", "eV": {"r²SCAN+rVV10": 2.44, "HSE06-D3(BJ)": 2.49, "optB88-vdW": 2.44, "rev-vdW-DF2": 2.44, "ωB97M-V": 2.35}, "agreement": "The slab's 5 methods with dispersion span 0.14 eV, or 6% of r²SCAN+rVV10's value."}, {"quantity": "energy of the highest saddle, from the reactants apart", "eV": {"r²SCAN+rVV10": 2.07, "HSE06-D3(BJ)": 2.0, "optB88-vdW": 1.96, "rev-vdW-DF2": 2.16, "ωB97M-V": 1.91}, "agreement": "The slab's 5 methods with dispersion agree on the sign, and span 0.25 eV, or 12% of r²SCAN+rVV10's value."}, {"quantity": "reaction energy with all the products on the surface, from the reactants apart", "eV": {"r²SCAN+rVV10": 1.55, "HSE06-D3(BJ)": 1.39, "optB88-vdW": 1.45, "rev-vdW-DF2": 1.64, "ωB97M-V": 1.4}, "agreement": "The slab's 5 methods with dispersion agree on the sign, and span 0.25 eV, or 16% of r²SCAN+rVV10's value."}], "states": [{"state": "the path's start", "is": "a minimum", "energy_eV": -0.37, "lengths_Å": {"Hf105–O85": 3.83, "Cl106–Si61": 4.29, "Hf105–Cl106": 2.32, "O85–Si61": 1.62}, "bonded_neighbours_Å": {"Si61": "O65 1.61, O72 1.61, O85 1.62, O45 1.62", "O85": "Si81 1.60, Si61 1.62", "Hf105": "Cl109 2.30, Cl108 2.31, Cl106 2.32, Cl107 2.33, Cl101 3.08", "Cl106": "Hf105 2.32"}, "bader_charges_e": {"Si61": 3.36, "O85": -1.68, "Hf105": 2.4, "Cl106": -0.61, "sum over the atoms from the gas": -0.01}, "gap_eV": {"r²SCAN+rVV10": 5.47, "HSE06-D3(BJ)": 6.43}, "dipole_e_Å": -0.87, "other_bonds_since_the_reactants": "Cl101–Hf105 formed"}, {"state": "the saddle", "is": "a saddle", "energy_eV": 2.07, "lengths_Å": {"Hf105–O85": 2.14, "Cl106–Si61": 2.21, "Hf105–Cl106": 2.71, "O85–Si61": 2.31}, "angles_deg": {"Cl106–Hf105–O85": 63, "Si61–O85–Hf105": 108, "Hf105–Cl106–Si61": 94, "O85–Si61–Cl106": 70}, "imaginary_wavenumber_per_cm": 121, "bonded_neighbours_Å": {"Si61": "O72 1.61, O65 1.63, O45 1.64, Cl106 2.21", "O85": "Si81 1.61, Hf105 2.14", "Hf105": "O85 2.14, Cl109 2.30, Cl107 2.31, Cl108 2.33, Cl106 2.71, Cl101 2.85", "Cl106": "Si61 2.21, Hf105 2.71"}, "bader_charges_e": {"Si61": 3.26, "O85": -1.55, "Hf105": 2.46, "Cl106": -0.74, "sum over the atoms from the gas": -0.07}, "gap_eV": {"r²SCAN+rVV10": 4.99, "HSE06-D3(BJ)": 5.95}, "dipole_e_Å": -0.9, "other_bonds_since_the_reactants": "Cl101–Hf105 formed"}, {"state": "the path's end", "is": "a minimum", "energy_eV": 1.55, "lengths_Å": {"Hf105–O85": 1.92, "Cl106–Si61": 2.03, "Hf105–Cl106": 3.74, "O85–Si61": 3.56}, "bonded_neighbours_Å": {"Si61": "O72 1.61, O65 1.62, O45 1.62, Cl106 2.03", "O85": "Si81 1.61, Hf105 1.92", "Hf105": "O85 1.92, Cl109 2.31, Cl108 2.31, Cl107 2.31", "Cl106": "Si61 2.03"}, "bader_charges_e": {"Si61": 3.29, "O85": -1.48, "Hf105": 2.48, "Cl106": -0.78, "sum over the atoms from the gas": -0.13}, "gap_eV": {"r²SCAN+rVV10": 5.81, "HSE06-D3(BJ)": 6.81}, "dipole_e_Å": -0.75}], "vibrations_at_its_top": {"method": "r²SCAN+rVV10, harmonic, with imaginary wavenumbers written as negative", "moving_atoms": "Cl5HfO2Si2", "zero_point_energy_less_the_reactants_eV": 0.0, "wavenumbers_per_cm": [1014, 948, 727, 681, 621, 597, 553, 507, 434, 407, 386, 374, 368, 350, 309, 226, 211, 171, 161, 148, 142, 127, 112, 98, 90, 77, 68, 49, 37, -84]}, "positions_Å": {"the saddle": "O45 8.98 1.13 10.43; Si61 9.84 1.32 11.82; O65 11.39 1.22 11.33; O72 9.68 2.80 12.43; Si81 7.09 -0.37 12.79; O85 7.98 0.93 13.13; Cl101 6.98 -1.41 14.57; Hf105 8.60 0.85 15.18; Cl106 10.31 -0.19 13.35; Cl107 6.66 1.71 16.10; Cl108 9.42 -0.74 16.67; Cl109 10.05 2.56 15.73", "the path's end": "O45 9.08 1.12 10.36; Si61 10.08 1.35 11.62; O65 11.64 1.48 11.19; O72 9.60 2.64 12.45; Si81 6.97 -0.69 13.13; O85 7.80 0.27 14.13; Hf105 8.31 0.44 15.98; Cl106 10.24 -0.26 12.85; Cl107 6.40 0.86 17.22; Cl108 9.31 -1.53 16.64; Cl109 9.80 2.19 16.22"}}], "rates": {"about": "Rates are by transition-state theory, from each named method's energies on r²SCAN+rVV10's structures, with a value for each temperature. The spread is the range of the methods' logarithms. rev-vdW-DF2 and optB88-vdW are close kin, so their agreement shows little. Gases are ideal, with their translation, rigid rotation, symmetry number and spin. Calculated vibrations are r²SCAN+rVV10's harmonic ones, of the whole molecule and of the surface's light atoms that it engages. A small imaginary one counts as real, and any under 50 cm⁻¹ is raised to that. Every site is taken to cover 0.2 nm², to match the calculated one, to ignore its neighbours and to trap each molecule that strikes it while it's empty. Desorption follows from that by detailed balance. “At once” marks a constant over kT/h, about 10¹³ s⁻¹, where this theory fails and no spread is given. A reaction's rate is how fast an unreacted site is converted for good, if that were its only reaction. A product can fall back until its by-product leaves, or until a further step uses it up, which is assumed to take a second. Only the time that a site spends unreacted is counted, so a rate can exceed that step's. The rate includes the wait for a molecule, so it can't exceed the collisions, and methods that all reach that limit may still differ on the barrier. Tunnelling, other conformers and a weakly bound molecule's free gliding are left out, so the spread isn't the whole error. These are single steps on an ideal face, and not rates of growth.", "celsius": [150, 250, 350, 450], "gas_pressure_Pa": 10, "log10_collisions_with_a_site_per_second": [4.2, 4.1, 4.1, 4.0], "the_whole_molecule": {"vibrations": "calculated", "entropy_of_adsorption_J_per_mol_K_at_250_C_and_1_bar": -164, "desorption": {"log10_rate_constant_per_second": {"r²SCAN+rVV10": ["at once", "at once", "at once", "at once"], "rev-vdW-DF2": ["at once", "at once", "at once", "at once"], "optB88-vdW": [12.1, 12.9, "at once", "at once"], "HSE06-D3(BJ)": [11.8, 12.7, "at once", "at once"], "ωB97M-V": [12.5, "at once", "at once", "at once"]}}, "log10_share_of_sites_taken_if_it_did_not_react": {"r²SCAN+rVV10": [-9.2, -9.9, -10.3, -10.6], "rev-vdW-DF2": [-10.2, -10.7, -10.9, -11.1], "optB88-vdW": [-7.9, -8.8, -9.4, -9.8], "HSE06-D3(BJ)": [-7.7, -8.6, -9.3, -9.7], "ωB97M-V": [-8.3, -9.2, -9.7, -10.1], "spread": [2.5, 2.1, 1.6, 1.4]}}, "reactions": [{"equation": "HfCl₄ → HfCl₃* + Cl*, opening one of the face's Si–O bonds", "note": "By r²SCAN+rVV10 at 150 °C its product mostly falls back, so its rate rests on the assumed further step, and would be higher if that is quicker.", "vibrations": "calculated", "over_its_transition_state_from_the_bound_molecule": {"log10_prefactor_per_second_at_250_C": 11.6, "arrhenius_activation_energy_eV_at_250_C": {"r²SCAN+rVV10": 2.42, "rev-vdW-DF2": 2.43, "optB88-vdW": 2.42, "HSE06-D3(BJ)": 2.48, "ωB97M-V": 2.34}, "log10_rate_constant_per_second": {"r²SCAN+rVV10": [-17.3, -11.8, -8.0, -5.3], "rev-vdW-DF2": [-17.3, -11.8, -8.1, -5.3], "optB88-vdW": [-17.3, -11.8, -8.0, -5.3], "HSE06-D3(BJ)": [-17.9, -12.3, -8.5, -5.7], "ωB97M-V": [-16.3, -10.9, -7.3, -4.7], "spread": [1.6, 1.4, 1.2, 1.0]}}, "log10_reverse_rate_constant_per_second": {"r²SCAN+rVV10": [5.9, 7.0, 7.8, 8.4], "rev-vdW-DF2": [5.9, 7.0, 7.8, 8.4], "optB88-vdW": [6.0, 7.1, 7.9, 8.5], "HSE06-D3(BJ)": [4.8, 6.2, 7.1, 7.8], "ωB97M-V": [6.0, 7.2, 7.9, 8.5], "spread": [1.2, 1.0, 0.8, 0.7]}, "log10_rate_of_first_reaching_its_product_per_site_per_second": {"r²SCAN+rVV10": [-26.5, -21.6, -18.3, -15.9], "rev-vdW-DF2": [-27.5, -22.5, -19.0, -16.5], "optB88-vdW": [-25.2, -20.6, -17.4, -15.1], "HSE06-D3(BJ)": [-25.6, -20.9, -17.7, -15.4], "ωB97M-V": [-24.6, -20.1, -17.0, -14.8], "spread": [2.9, 2.4, 2.0, 1.7]}, "log10_rate_per_site_per_second": {"r²SCAN+rVV10": [-32.3, -28.6, -26.1, -24.3], "rev-vdW-DF2": [-33.4, -29.5, -26.8, -24.9], "optB88-vdW": [-31.2, -27.7, -25.3, -23.6], "HSE06-D3(BJ)": [-30.4, -27.1, -24.8, -23.2], "ωB97M-V": [-30.6, -27.3, -25.0, -23.3], "spread": [3.0, 2.4, 2.0, 1.7]}}]}, "run_times": ["placing of the adsorbate's starts, by geometry alone: 3 s on 4 vCPUs (Intel Xeon).", "relaxations with a learned potential, and not DFT, 2 runs (109 atoms): 2 to 25 s each on one shared H100.", "anneals by molecular dynamics, and relaxations with a learned potential, and not DFT, 2 runs (109 atoms): 26 to 49 s each on one shared H100.", "search for poses with the learned potential PET-MAD-S 1.6.0 and D3 (109 atoms): 830 s on 16 vCPUs (Intel Xeon).", "r²SCAN+rVV10 relaxation, with the learned potential PET-MAD choosing the steps, 9 runs (104 to 109 atoms): 38 to 202 s each on 16 vCPUs (AMD EPYC, Intel Xeon).", "r²SCAN+rVV10 single point, with a search for lower electronic states, 7 runs (104 to 109 atoms): 61 to 344 s each on 16 vCPUs (AMD EPYC, Intel Xeon).", "r²SCAN+rVV10 relaxation of a molecule in the DFT code, with the learned potential PET-MAD choosing the steps (5 atoms): 19 s on 8 vCPUs (AMD EPYC).", "r²SCAN+rVV10 single point of a molecule in the DFT code, with a search for lower electronic states (5 atoms): 35 s on 8 vCPUs (AMD EPYC).", "search for the step's paths with the learned potential PET-MAD and D3(BJ) (109 atoms): 2,090 s on 16 vCPUs (Intel Xeon).", "first guesses at the step's saddles with the learned potential PET-MAD and D3(BJ) (109 atoms): 179 s on 16 vCPUs (Intel Xeon).", "searches for saddles and their ends with a learned potential, and not DFT, 3 runs (109 atoms): 7 to 167 s each on one shared H100.", "turning groups about their bonds, with no energies: 3 s on 4 vCPUs (Intel Xeon).", "checks of the proposed structures with the learned potential PET-MAD and D3(BJ) (109 atoms): 54 s on 8 vCPUs (Intel Xeon).", "r²SCAN+rVV10 search for saddles and their ends in the DFT code, with the learned potential PET-MAD choosing the steps (109 atoms): 423 s on 32 vCPUs (AMD EPYC).", "rev-vdW-DF2 single point of a molecule in the DFT code, with a search for lower electronic states (5 atoms): 25 s on 8 vCPUs (AMD EPYC).", "optB88-vdW single point of a molecule in the DFT code, with a search for lower electronic states (5 atoms): 25 s on 8 vCPUs (AMD EPYC).", "HSE06-D3(BJ) single point of a molecule in the DFT code, with a search for lower electronic states (5 atoms): 31 s on 8 vCPUs (AMD EPYC).", "ωB97M-V single point of a molecule in the DFT code, with a search for lower electronic states (5 atoms): 54 s on 8 vCPUs (AMD EPYC).", "rev-vdW-DF2 single point, with a search for lower electronic states, 2 runs (104 to 109 atoms): 41 to 153 s each on 16 vCPUs (AMD EPYC, Intel Xeon).", "optB88-vdW single point, with a search for lower electronic states, 2 runs (104 to 109 atoms): 102 to 120 s each on 16 vCPUs (Intel Xeon).", "HSE06-D3(BJ) single point, with a search for lower electronic states, 2 runs (104 to 109 atoms): 184 to 536 s each on 16 vCPUs (AMD EPYC, Intel Xeon).", "ωB97M-V single point, with a search for lower electronic states, 2 runs (104 to 109 atoms): 411 to 606 s each on 16 vCPUs (AMD EPYC).", "rev-vdW-DF2 single points on 3 structures in the DFT code, with a search for lower electronic states (109 atoms): 157 s on 16 vCPUs (AMD EPYC).", "optB88-vdW single points on 3 structures in the DFT code, with a search for lower electronic states (109 atoms): 127 s on 16 vCPUs (AMD EPYC).", "HSE06-D3(BJ) single points on 3 structures in the DFT code, with a search for lower electronic states (109 atoms): 494 s on 16 vCPUs (AMD EPYC).", "ωB97M-V single points on 3 structures in the DFT code, with a search for lower electronic states (109 atoms): 1,933 s on 16 vCPUs (AMD EPYC).", "r²SCAN+rVV10 force constants by finite differences in the DFT code, 6 runs (104 to 109 atoms): 224 to 2,019 s each on 16 vCPUs (AMD EPYC, Intel Xeon).", "r²SCAN+rVV10 force constants by finite differences in the DFT code (5 atoms): 127 s on 8 vCPUs (AMD EPYC)."]}